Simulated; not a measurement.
{"formula": "MnFe6Al5", "space_group": "Cmmm", "property": "magnetic moments under pressure", "method": {"name": "r²SCAN, from cells of slightly less and more volume with the shape and atoms relaxed, at 0 K", "program": "dft", "known_error": "In our tests of r²SCAN on three strongly magnetic metals, the net moment's fall with pressure was within 12% of the measured one in two of them, but three times too small in YFe₂, and in 29 crystals whose d ln m/d ln V was 1 or more, another meta-GGA found no magnetic order in half, and typically differed by a factor of two in the rest."}, "notes": ["The remaining notes are on the crystal's structure and ground state.", "r²SCAN puts the magnetic metals Cr, Fe and Co too low in energy beside many of their compounds, so one that has been made can seem unstable, most of all where that element is among its competing phases.", "r²SCAN can give a metal moments that are too large, or that the real one lacks, and can choose the wrong order."], "caution": "The crystal's structure or ground state is in some doubt; see the notes after the results.", "structure": {"cell": {"a": 4.28, "b": 12.821, "c": 5.503}, "sites": [["Mn", "2a", 0, 0, 0], ["Fe", "4l", 0, 0.5, 0.2628], ["Fe", "8n", 0, 0.1664, 0.2431], ["Al", "2d", 0, 0, 0.5], ["Al", "4i", 0, 0.3382, 0], ["Al", "4j", 0, 0.3296, 0.5]], "relaxed_in": "r²SCAN", "starting_structure": "a calculated one from the Alexandria database"}, "values": {"log_moment_slope_with_log_volume": 1.47, "hydrostatic_bulk_modulus_GPa": 91.0}, "ground_state": {"method": "r²SCAN", "program": "dft", "energy_above_hull_meV_per_atom": 108, "magnetic_order": "antiferromagnetic"}, "notes_on_the_results": {"notes": ["With 2% less and more volume (steps of 0.02 in ln V), and the shape and atoms relaxed, in the same magnetic order, the pressure changes by +1.87 and −1.77 GPa, which is a bulk modulus of 91.0 GPa. Each 1% of volume changes a by 0.55%, b by 0.56% and c by −0.11%.", "The integral of the spin density's size, which is 1.54 μB per atom, changes by −3.08% when squeezed and by +2.78% when stretched, so d ln m/d ln V is 1.47.", "The remaining notes are on the crystal's structure and ground state.", "Against the structure on which the magnetic orders were first compared, the lowest one's relaxation strains the crystal by up to 1.6% and shifts atoms by up to 0.14 Å."]}, "run_times": {"this_property": ["r²SCAN relaxation in a fixed cell, 8 runs (24 atoms, 294 k-points, spin-polarised): from 42 s (3 steps) to 82 s (4 steps) on 16 vCPUs (AMD EPYC), summing to 7.5 min."]}}